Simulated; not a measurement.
{"formula": "Al2SbAs", "space_group": "I-42d", "property": "point defect", "of": {"defect": "Ho on Al's site"}, "method": {"name": "r²SCAN+rVV10 supercell at one k-point, searched from several starting structures in PBEsol, corrected for its size, and set against HSE06's band edges, with the 4f electrons of Ho held in the core, as many as Ho³⁺ has", "program": "VASP 6.6.1, with our DFT code for the band edges and the permittivity, and pydefect 0.10.1 for the correction", "known_error": "This sort of defect wasn't checked systematically, but donors' levels deeper than 0.1 eV were 0.4 eV from measured ones on average, and anion vacancies' 0.6 eV; any level at which the 4f shell of Ho gains or loses an electron is missing, and so is any charge that needs one; formation energies were 0.5 eV off for Schottky and Frenkel pairs, nearly all in halides, and a like calculation of neutral oxygen vacancies was 0.8 eV off."}, "notes": ["Charges from +2 to −2 were calculated, in a supercell of 48 atoms whose images lie 11.1 Å apart. There, at one mean-value k-point, away from Γ, VASP relaxed 16 defect structures with PBEsol, and then, with r²SCAN+rVV10, the best at each charge that the defect held. A relaxation stops, often at its first step in the second functional, once it is predicted to gain under 4 meV more in the first or 8 meV in the second, and that gain is counted. One that runs out of steps may have up to 50 meV left. The size correction (after Kumagai and Oba) uses a static permittivity of 11.0 to 11.1 by axis.", "The 4f electrons of Ho are held in the core, so any band edge, level or trapping that they would bring is left out.", "The remaining notes are on the crystal's structure and ground state.", "The gap in r²SCAN+rVV10 is typically 20 to 30% too narrow, by our tests.", "With spin–orbit coupling a gap in r²SCAN+rVV10 is usually too narrow, so it needn't be nearer the real one than the gap without."], "caution": "Some of these results are doubtful; see the notes after them.", "values": {"host_band_gap_eV": 1.83, "stable_charges": [0], "transition_levels": [], "formation_energy_with_fermi_level_at_valence_band_top_eV": {"+2": 2.75, "0": 2.04, "-1": 4.24}, "formation_energy_with_fermi_level_in_mid_gap_eV": 2.04, "growth_for_these_energies": {"favours_the_defect": "most", "chemical_potentials_from_elements_at_0_K_eV": {"Ho": -2.44, "Al": 0.0}, "in_equilibrium_with": ["the phases into which the crystal would decompose, in its place", "solid AlSb from the Materials Project", "solid HoAs from the Materials Project"]}}, "structure": {"cell": {"a": 5.914, "c": 11.784}, "sites": [["Al", "8d", 0.2763, 0.25, 0.125], ["Sb", "4a", 0, 0, 0], ["As", "4b", 0, 0, 0.5]], "relaxed_in": "r²SCAN+rVV10", "starting_structure": "a calculated one from the Alexandria database"}, "ground_state": {"method": "r²SCAN+rVV10", "program": "our DFT code", "energy_above_hull_meV_per_atom": 18, "magnetic_order": "none"}, "notes_on_the_results": {"notes": ["Aligned by the mean electrostatic potential, HSE06's valence-band top lies 0.22 eV below r²SCAN+rVV10's, and its conduction-band bottom 0.11 eV above r²SCAN+rVV10's, whose gap is 1.50 eV with the supercell's settings. These values leave out spin–orbit coupling, which narrows the ground state's gap by 0.14 eV. Unless it is said below, a deep level stays put while those edges move, so its depth changes by that edge's shift.", "The defect is neutral at every Fermi level, with no level in the gap. No positive state was found to be stable in the gap (though the crossing (+2/0) lies only 0.36 eV inside the valence band). No negative state was found to be stable in the gap (though the crossing (0/−1) lies only 0.37 eV inside the conduction band).", "At a charge of 0, it has 2 As at 2.70 Å and 2 Sb at 2.90 Å, where Al had 2 As at 2.47 Å and 2 Sb at 2.65 Å.", "At a charge of +2 it or the atoms near it can rearrange, but the best such structure that was found misses being stable by 0.71 eV where it comes nearest: it has 2 As at 2.71 to 2.75 Å and 2 Sb at 2.93 to 3.10 Å, where Al had 2 As at 2.47 Å and 2 Sb at 2.65 Å, and lies 0.9 Å off the site.", "These energies put the crystal 18 meV per atom above its competing phases of other formulas, which is within the functional's error, so it is taken as level with them, which narrows the chemical potentials' range or fixes them.", "With the Fermi level at the valence-band top, the formation energy is 6.72 eV at a charge of −2. By these runs that charge is never stable, and in a larger cell the defect may not keep it.", "At a charge of −1, where it isn't stable, the last carriers may be the band's own, which only so small a cell holds near the defect. An electron that might trap itself beside it wasn't sought. Only the nearest neighbours are listed, so longer bonds may be left out."]}, "run_times": {"this_property": ["Our DFT code, r²SCAN single point, 2 runs (8 atoms): 6 s (75 k-points) and 6 s (200 k-points) on 4 vCPUs.", "Our DFT code, r²SCAN single point with band energies, 3 runs (8 atoms): from 7 s (75 k-points, bands at 49 k-points) to 8 s (5×5×5 k-mesh, bands at 4 k-points) on 4 vCPUs, summing to 22 s.", "Our DFT code, HSE06 single point with band energies (8 atoms, 75 k-points, bands at 2 k-points): 37 s on 16 vCPUs (AMD EPYC).", "Our DFT code, r²SCAN DFPT Γ-point phonons, permittivity and Born charges with their ground state (8 atoms, 75 k-points, 7×7×7 k-mesh for the density and further k-points of its own for the field's response): 34 s on 16 vCPUs (AMD EPYC).", "pydefect, finite-size charge corrections, 17 runs: 2 to 3 s each on 4 vCPUs (AMD EPYC), summing to 46 s.", "Its runs, timed or not, include those on the perfect crystal, and any on an element, but not those behind its hull of competing phases."]}}